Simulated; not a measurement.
{"formula": "NH4BAsO4F", "space_group": "Cc", "property": "orbital make-up of the electronic states", "method": {"name": "r²SCAN+rVV10, with Löwdin's projections of the states", "program": "our DFT code", "known_error": "In our tests on 61 crystals, our DFT code and VASP agreed within 0.05 eV on a centre and 1 point on a share nine times in ten, but another choice of orbitals often changes a share by 10 to 60% of itself, and typically moves a centre by 0.1 eV, or by 0.3 for an early metal's d and 0.7 for a metal's p."}, "notes": ["Our DFT code projects the states on free atoms' orbitals, made orthogonal by Löwdin's method, and our own script averages over energy, so counts and shares are approximate.", "A shell's centre is the mean energy of the middle 80% of its filled states, over all its element's atoms, and its marks are the means around their 10% and 90% points. Its count includes its share of the bonds, so a formally empty shell has one too.", "What a shell has below the lowest energy that is counted, as in the 2s bands of N, O and F, is left out, so its count can be short.", "Energies are from the valence-band top, and states are counted down to −12 eV, or −17 for As 4s. A shell may have gaps between its marks, so its centre is a mean and needn't be a level. Weight in a distant band can pull a mark far out, and the centre too.", "The shares of the highest filled and the lowest empty state are means over any states that are degenerate with them. Those within 0.3 eV can differ, since a flatter band nearby can outweigh that state.", "The rest of the states lies in shells that aren't named, such as most elements' outer s, or in no orbital, as between the atoms.", "The remaining notes are on the crystal's structure and ground state.", "The gap in r²SCAN+rVV10 is typically 20 to 30% too narrow, by our tests."], "values": {"filled_shells": {"N 2p": {"electrons_per_atom": 4.2, "centre_eV": -5.82, "lower_mark_eV": -6.2, "upper_mark_eV": -3.7}, "H 1s": {"electrons_per_atom": 0.5, "centre_eV": -5.91, "lower_mark_eV": -6.3, "upper_mark_eV": -5.1}, "B 2p": {"electrons_per_atom": 1.0, "centre_eV": -5.34, "lower_mark_eV": -8.2, "upper_mark_eV": -2.7}, "As 4s": {"electrons_per_atom": 0.6, "centre_eV": -8.7, "lower_mark_eV": -9.7, "upper_mark_eV": -4.4}, "As 4p": {"electrons_per_atom": 1.2, "centre_eV": -4.57, "lower_mark_eV": -7.1, "upper_mark_eV": -1.7}, "O 2p": {"electrons_per_atom": 4.9, "centre_eV": -2.12, "lower_mark_eV": -6.8, "upper_mark_eV": -0.2}, "F 2p": {"electrons_per_atom": 5.6, "centre_eV": -3.04, "lower_mark_eV": -5.7, "upper_mark_eV": -1.1}}, "shares_within_0.3_eV_of_the_valence_band_top_percent": {"O 2p": 93, "N 2p": 3, "F 2p": 1, "As 4p": 1, "the rest": 2}, "shares_within_0.3_eV_of_the_conduction_band_bottom_percent": {"As 4s": 30, "O 2p": 22, "H 1s": 15, "B 2p": 1, "As 4p": 1, "the rest": 31}, "shares_of_the_highest_filled_state_percent": {"O 2p": 94, "N 2p": 3, "F 2p": 1, "the rest": 1}, "shares_of_the_lowest_empty_state_percent": {"As 4s": 29, "O 2p": 20, "H 1s": 17, "the rest": 34}}, "structure": {"cell": {"a": 4.404, "b": 8.079, "c": 12.468, "beta": 90.15}, "sites": [["N", "4a", 0, 0.1487, 0], ["H", "4a", 0.0365, 0.1545, 0.0807], ["H", "4a", 0.1773, 0.0856, -0.0357], ["H", "4a", 0.302, 0.4137, 0.4836], ["H", "4a", 0.487, 0.2334, 0.468], ["B", "4a", 0.1101, 0.16, 0.6948], ["As", "4a", 0.103, 0.4826, 0.7777], ["O", "4a", 0.2764, 0.3104, 0.7271], ["O", "4a", 0.3341, 0.0264, 0.6831], ["O", "4a", 0.3821, 0.3714, 0.2774], ["O", "4a", 0.4837, 0.0305, 0.4025], ["F", "4a", 0.4752, 0.3223, 0.0936]], "relaxed_in": "r²SCAN+rVV10", "starting_structure": "a measured one from the Crystallography Open Database"}, "ground_state": {"method": "r²SCAN+rVV10", "program": "our DFT code", "energy_above_hull_meV_per_atom": 19, "magnetic_order": "none"}, "run_times": {"this_property": ["Our DFT code, r²SCAN+rVV10 single point with density of states (24 atoms, 147 k-points, 980-point k-mesh for the density of states): 77 s on 16 vCPUs (AMD EPYC)."]}}